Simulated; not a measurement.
{"formula": "Cu2ZnSiSe4", "space_group": "I-42m", "property": "Bader charges", "method": {"name": "r²SCAN, with Bader's analysis of the density", "program": "our DFT code", "known_error": "In our tests on over 100 crystals, our DFT code's and VASP's mean charges of an element differed by 0.01 e in the median, and by about 0.3 e at most, in perchlorates, where our DFT code's match a calculation with all the electrons."}, "notes": ["A Bader charge is not an oxidation state: in a salt it's usually smaller, and in an alloy it also counts how the atoms share the space.", "Our own script averages the atoms' charges, and gives any maximum of the density on a bond between two like atoms of a non-metal or metalloid to those atoms.", "The remaining notes are on the crystal's structure and ground state.", "r²SCAN puts Cu's and Ag's filled d levels too high, so such a compound's gap is typically 0.6 to 1.1 eV too narrow, and can close."], "values": {"mean_charges_e": {"Cu": 0.41, "Zn": 0.83, "Si": 2.07, "Se": -0.93}, "mean_basin_volumes_Å3": {"Cu": 15.0, "Zn": 14.8, "Si": 9.5, "Se": 28.7}}, "structure": {"cell": {"a": 5.521, "c": 11.083}, "sites": [["Cu", "4d", 0, 0.5, 0.25], ["Zn", "2a", 0, 0, 0], ["Si", "2b", 0, 0, 0.5], ["Se", "8i", 0.2367, 0.2367, 0.3748]], "relaxed_in": "r²SCAN", "starting_structure": "a calculated one from the Materials Project"}, "ground_state": {"method": "r²SCAN", "program": "our DFT code", "energy_above_hull_meV_per_atom": 6, "magnetic_order": "none"}, "notes_on_the_results": {"notes": ["The remaining notes are on the crystal's structure and ground state.", "Another structure of this formula, one from the Materials Project in space group I-4, lies 6 meV per atom below the crystal."]}, "run_times": {"this_property": ["Our DFT code, r²SCAN single point with Bader charges (8 atoms, 245 k-points): 16 s on 4 vCPUs (AMD EPYC)."]}}